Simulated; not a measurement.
{"formula": "FrGeAt3", "space_group": "R3m", "property": "refractive index and optical absorption", "method": {"name": "r²SCAN+rVV10 by independent particles, moved to HSE06's gap, without excitons, local fields, phonons or spin–orbit coupling", "program": "dft", "known_error": "In our tests on 54 crystals with direct gaps over 1.2 eV, it missed the refractive index measured below the gap by 3% on average, while Abbe numbers were about a quarter too high, and absorption near the edge was often only half the measured."}, "notes": ["If p, d or f levels of At form a band edge, spin–orbit coupling mixes them, which can shrink the spread between polarisations.", "The onsets share the error of HSE06's gap. We have no test against measurement on compounds of Po or At, and in our tests on 56 of Tl, Pb or Bi, HSE06 without spin–orbit coupling missed the measured gap by 0.5 eV on average, and was usually too wide.", "If this is a halide perovskite, its gap with the coupling is far too narrow: in our tests by 0.5 eV with germanium, and in static cubic cells by 1.1 to 2.1 with tin and 1.5 with lead.", "Coordinates of k are in the reciprocal axes of the conventional cell.", "The remaining notes are on the crystal's structure and ground state.", "Nearly all the compounds of At and Fr from which the hull is built are copies of like elements' compounds, so a missing competing phase is likelier than usual.", "Spin–orbit coupling, left out unless a result names it, is strong in At. In our r²SCAN tests it raised four astatides' formation energies by 0.2 eV per At atom, lowered KAtF₄'s by as much, and narrowed the astatides' gaps by up to 0.9 eV.", "The ground state's two gaps alone don't show whether spin–orbit coupling has inverted the bands.", "With spin–orbit coupling a gap in r²SCAN+rVV10 is usually too narrow, unless the bands are inverted, so it needn't be nearer the real one than the gap without."], "caution": "Some of these results are doubtful; see the notes after them.", "structure": {"cell": {"a": 8.539, "c": 10.837}, "sites": [["Fr", "3a", 0, 0, 0], ["Ge", "3a", 0, 0, 0.4598], ["At", "9b", 0.1678, 0.8322, 0.3323]], "relaxed_in": "r²SCAN+rVV10", "starting_structure": "a guess, made by putting other elements into another crystal's structure, with its cell estimated from like compounds, by learned potentials and a fit to DFT's volumes"}, "values": {"refractive_index_at_long_wavelengths": 2.9, "electronic_permittivity": 8.44, "refractive_index_at_589_nm": 3.36, "refractive_index_at_589_nm_by_polarisation": {"across c": 3.56, "along c": 2.93}, "birefringence_at_long_wavelengths": 0.04, "birefringence_at_589_nm": 0.632, "abbe_number": null, "onset_of_direct_absorption_at_1_per_μm_eV": 0.9, "onset_above_band_gap_eV": 0.02, "onset_of_direct_absorption_at_10_per_μm_eV": 1.7, "direct_absorption_at_589_nm_per_μm": 24, "efficiency_of_an_ideal_solar_cell_0.5_μm_thick_by_direct_absorption_percent": 27.4}, "ground_state": {"method": "r²SCAN+rVV10", "program": "dft", "energy_above_hull_meV_per_atom": 0, "magnetic_order": "none"}, "notes_on_the_results": {"notes": ["Every transition is moved up by 0.19 eV, which makes the least direct gap 0.89 eV, as in HSE06. That is also its band gap, to within 0.02 eV.", "The transition across r²SCAN+rVV10's least direct gap, at the zone-boundary point k = (0, 0, 1.5), is allowed: its Kane energy 2|p|²/m is 3.07 eV, as a mean over polarisations (0.00 across c and 9.2 along c).", "Some polarisation reaches 1 per μm at 0.89 eV, and at 1.01 eV all of them do, a spread of 0.12 eV. By axis, it is first reached at 1.01 eV across c and 0.89 eV along c.", "Up to 8 eV, the mean ε₂, smoothed by 0.1 eV, has peaks of 10 at 2.7 eV and 5.9 at 6.4 eV.", "Light of 589 nm lies above the direct gap, so the index there is the real part of a complex one, which we haven't tested and which can change fast with the wavelength. The mean index doesn't rise from 656 nm to 486, where it is 3.42 and 2.98, so it has no Abbe number.", "Sunlight (AM1.5G) offers 52.1 mA/cm² above the band gap of 0.88 eV, of which a film 500 nm thick on a mirror, with no reflection at its front, absorbs 50.1. With only the radiative loss of a perfect absorber with that gap, a film's efficiency would be 27.4%.", "Spin–orbit coupling, which is left out, narrows the least direct gap by 0.52 eV, and may move the onsets by as much. A solar cell's efficiency could be far from this one.", "Spin–orbit coupling may invert these bands, which would make this spectrum's edge false.", "The remaining notes are on the crystal's structure and ground state.", "At its size, the gap in r²SCAN+rVV10 is typically 20 to 40% too narrow, by our tests, and can be under half the real one."]}, "run_times": {"this_property": ["HSE06 single point with band energies (5 atoms, 80 k-points, bands at 2 k-points): 76 s on 16 vCPUs (Intel Xeon).", "r²SCAN+rVV10 single point with independent-particle optics, 2 runs (5 atoms, 128 k-points): 36 s (1 k-point for the optics, 11 empty bands) and 21 min (38 empty bands, k·p interpolation between the k-points) on 4 vCPUs (Intel Xeon).", "Together these used 1.8 vCPU-hours."]}}